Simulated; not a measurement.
{"formula": "LaPd2GaSb", "space_group": "P4/nmm", "property": "random alloy", "of": {"alloy": "LaPd2(Ga1-xSbx)2", "x": 0.5}, "method": {"name": "r²SCAN on a special quasirandom cell of 50 atoms, at 0 K and without the entropy of mixing", "program": "The DFT code, and icet 4.0 for the arrangement", "known_error": "We have no test on such alloys, and in our tests on eight alloys of two metals, the mixing energy missed the measured or fitted one by 17 meV per atom on average, and by 48 in Cu–Au."}, "notes": ["Neither end member was found to have moments, and the cell was calculated without spin.", "The distances are means over each shared site's 4 or 5 nearest atoms.", "Ga is spread evenly over 2 kinds of site, though real atoms may prefer one."], "structure": {"origin_choice": 2, "cell": {"a": 4.55, "c": 10.274}, "sites": [["La", "2c", 0.25, 0.25, 0.2458], ["Pd", "2a", 0.75, 0.25, 0], ["Pd", "2c", 0.25, 0.25, 0.6256], [{"Ga": 0.5, "Sb": 0.5}, "2b", 0.75, 0.25, 0.5], [{"Ga": 0.5, "Sb": 0.5}, "2c", 0.25, 0.25, 0.874]], "relaxed_in": "r²SCAN", "starting_structure": "one between the relaxed LaPd2Ga2 and LaPd2Sb2, both begun in the structure of LaPd2Ga2, which is a calculated one from the Materials Project"}, "values": {"mixing_energy_meV_per_atom": -13.4, "interaction_parameter_eV_per_shared_site": -0.134, "formation_energy_eV_per_atom": -0.927, "density_g_per_cm3": 8.48, "volume_Å3_per_atom": 21.27, "volume_above_vegards_law_percent": 0.1, "mean_nearest_neighbour_distances_Å": {"Pd–Ga": 2.54, "Pd–Sb": 2.69}}, "ground_state": {"method": "r²SCAN", "program": "dft", "energy_above_hull_meV_per_atom": 97}, "notes_on_the_results": {"notes": ["By a learned potential, LaPd2Sb2 would distort in this structure and gain 7 meV per atom. Its energy and volume leave that out, while the alloy's cell was free to distort, so the mixing energy may be too low, and the departure from Vegard's law may be the distortion's.", "Among measured and predicted phases the hull is of LaPdSb (P6_3/mmc) and PdGa (P2_13), and lies 110 meV per atom below the end members in this structure, from which the mixing energy is taken.", "The mixing energy takes the end members on the cell's own k-points, and would be −13.1 meV per atom with them on their usual meshes. In our tests on small cells of metals, the k-points left errors of up to 4 meV per atom in the mixing energy.", "The structure is the supercell's average, in LaPd2Ga2's symmetry, and the atoms lie up to 0.30 Å from its sites. A learned potential took the relaxation's first steps, and DFT finished it.", "The formation energy is relative to double hcp La, fcc Pd (ferromagnetic in r²SCAN, unlike the real metal; the moments lower that metal by about 10 meV per Pd atom), rhombohedral Sb and α-Ga."]}, "run_times": {"this_property": ["r²SCAN single point, 8 runs (10 atoms): from 5 s (196 k-points, light settings) to 14 s (192 k-points, spin-polarised, light settings) on 4 vCPUs (AMD EPYC), summing to 71 s.", "r²SCAN single point, 4 runs (20 atoms, spin-polarised, light settings): from 11 s (98 k-points) to 16 s (96 k-points) on 16 vCPUs (AMD EPYC), summing to 55 s.", "r²SCAN relaxation (10 atoms, 196 k-points, 5 steps): 11 s on 4 vCPUs (AMD EPYC).", "r²SCAN single point with band energies (10 atoms, 256 k-points, bands at 115 k-points): 10 s on 16 vCPUs (AMD EPYC).", "The learned potential PET-MAD, first guess at the structure, which DFT may not use (10 atoms): 19 s on 4 vCPUs (AMD EPYC).", "r²SCAN single point, 5 runs (10 atoms): from 9 s (144 k-points, light settings) to 18 s (384 k-points) on 4 vCPUs (AMD EPYC), summing to 70 s.", "r²SCAN single point, 3 runs: from 26 s (10 atoms, 480 k-points) to 3.7 min (50 atoms, 96 k-points) on 16 vCPUs (AMD EPYC), summing to 4.7 min.", "r²SCAN relaxation, 2 runs: 9 s (10 atoms, 192 k-points, 4 steps) and 4.4 min (50 atoms, 48 k-points, 6 steps) on 16 vCPUs (AMD EPYC).", "r²SCAN single point with band energies (10 atoms, 196 k-points, bands at 121 k-points): 11 s on 16 vCPUs (AMD EPYC).", "The learned potential PET-MAD, relaxations of the shaken end members, with the choice of their supercell (50 atoms): 45 s on 4 vCPUs (Intel Xeon).", "icet and the learned potential PET-MAD, search for a special quasirandom structure, and its relaxation to start DFT from (50 atoms): 37 s on 4 vCPUs (Intel Xeon).", "Together these used 3.1 vCPU-hours.", "Its runs, timed or not, include those on its pure end members."]}}